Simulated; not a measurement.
{"formula": "Y3Al5O12", "space_group": "Ia-3d", "property": "a dopant's or impurity's charge states, levels and formation energy", "of": {"defect": "Ca on Al's site", "site": ["Al", "16a", 0, 0, 0]}, "series": ["Guests on Al's site in Y3Al5O12 (Ia-3d)", "Ca on Al's site in different crystals"], "results": {"r²SCAN": {"method": {"name": "r²SCAN supercell at one k-point, searched from several starting structures in PBEsol, corrected for its size, and set against HSE06's band edges, with the energies of the states that are stable or nearly so from a larger supercell of 160 atoms", "program": "VASP 6.6.1 for the supercells and the alignment of the band edges, and our DFT code for the host's permittivities, gap in HSE06 and competing phases, with our own scripts for the search, the relaxations and the size correction", "known_error": "As it's run here, 23 levels of single acceptors were 0.20 eV from measured ones on average, or 48% of their mean depth, and mostly too deep. It gave no value for 1 more, which may be the harder ones. The tests of the method as it's run here weren't blind: the calculation, and our rules for which values count, were refined after results on those cases had been seen, though nothing was fitted to them. With earlier builds and no larger supercell, a blind test missed our pass mark on 15 acceptors, whose depths were 0.20 eV from measured ones on average (75% of the mean depth), and mostly too large. Localised holes have come out as much as 0.8 eV too deep, which for Zn in Ga₂O₃ was 108% of the measured depth. Formation energies were checked only for 8 interstitial 3d metals in Si, and were 0.43 eV (16%) from measured ones on average, and mostly too low.", "formation_energies": "They are VASP's, all lowered by 0.14 eV, which is our DFT code's difference from it on single points at a charge of −1, each with its own elements. That is because VASP's PAW files here are lighter."}, "values": {"host_band_gap_in_HSE06_eV": 6.25, "stable_charges": [1, 0, -1], "transition_levels": [{"charges": "+1/0", "above_valence_band_eV": null, "below_conduction_band_eV": null}, {"charges": "0/-1", "rests_on": "the carrier's orbital in the distorted cell without it, which avoids self-interaction", "above_valence_band_eV": 1.21, "below_conduction_band_eV": 5.04, "kind": "hole localised at the defect"}], "formation_energy_with_fermi_level_at_valence_band_top_eV": {"+1": 2.29, "0": 2.65, "-1": 3.87}, "formation_energy_with_fermi_level_in_mid_gap_eV": 0.74, "growth_for_these_energies": {"favours_the_defect": "most", "chemical_potentials_from_elements_at_0_K_eV": {"Ca": -5.31, "Al": -6.85}, "in_equilibrium_with": ["O₂ gas at 1000 K and 1 bar", "solid CaO from the Materials Project", "solid YAlO₃ from the Materials Project"]}, "unpaired_electrons": {"+1": 0, "0": 1, "-1": 0}, "capture_of_a_carrier": {"charge_before": 0, "captures": "electron", "zero_phonon_line_eV": 5.04, "relaxation_energy_eV": 1.37, "mean_phonon_energy_meV": 64, "huang_rhys_factor": 21.4, "classical_barrier_to_nonradiative_capture_eV": 2.46, "emission_peak_if_radiative_eV": 3.67, "emission_width_at_300_K_eV": 0.76}, "further_charges_may_be_stable": true}, "bader_charges": {"method": "Bader's partition of r²SCAN's density in our DFT code, on VASP's structures and spins, in units of e. They are usually much smaller than formal charges.", "by_the_cell's_charge": {"+1": {"guest": 1.55, "atom_that_it_replaces": 2.61, "nearest_neighbours": [{"element": "O", "count": 6, "mean_charge": -1.45, "in_the_perfect_crystal": -1.64}]}, "−1": {"guest": 1.53, "atom_that_it_replaces": 2.61, "nearest_neighbours": [{"element": "O", "count": 6, "mean_charge": -1.58, "in_the_perfect_crystal": -1.64}]}}}, "second_code": {"method": "Our DFT code repeated the stable states in r²SCAN as single points on VASP's structures and spins, with its own PAW files and its own energies of the elements. It then searched each for a lower electronic state, with the spin free and the atoms held. The structures, the band edges, any change in a larger supercell and any hydrogen-like estimate are taken from the first calculation, so those aren't checked. For a localised carrier only the closed shell at its structure was repeated, since its energy is taken from that.", "levels_above_valence_band": {"(0/−1)": {"VASP_eV": 1.21, "dft_eV": 1.2, "difference_as_percent_of_the_gap": -0.1}}, "formation_energy_from_the_elements_in_mid_gap": {"VASP_eV": 2.42, "dft_eV": 2.27, "difference_as_percent": -6.0}, "search_by_charge": {"+1": "It found no state more than 0.05 eV lower.", "−1": "It found no state more than 0.05 eV lower."}}}, "HSE06": {"method": {"name": "HSE06 supercell at one k-point, with the atoms relaxed from where r²SCAN left them after a search in PBEsol, and corrected for its size, with r²SCAN's changes of energy in a larger supercell of 160 atoms", "program": "Our DFT code, after the semilocal runs in VASP 6.6.1, with our own scripts for the search, the relaxations and the size correction", "known_error": "As it's run here, 22 levels of single acceptors were 0.12 eV from measured ones on average, or 29% of their mean depth. It gave no value for 2 more, which may be the harder ones. The tests of the method as it's run here weren't blind: the calculation, and our rules for which values count, were refined after results on those cases had been seen, though nothing was fitted to them. It usually binds a localised hole less deeply than the study in r²SCAN does."}, "values": {"host_band_gap_eV": 6.28, "stable_charges": [1, -1], "transition_levels": [{"charges": "+1/-1", "above_valence_band_eV": 0.89, "below_conduction_band_eV": 5.4}], "further_charges_may_be_stable": true}}, "DD-RSH-CAM": {"method": {"name": "DD-RSH-CAM supercell at one k-point, with the atoms relaxed from where r²SCAN left them after a search in PBEsol, and corrected for its size, with r²SCAN's changes of energy in a larger supercell of 160 atoms", "program": "Our DFT code, after the semilocal runs in VASP 6.6.1, with our own scripts for the search, the relaxations and the size correction", "known_error": "As it's run here, 20 levels of single acceptors were 0.53 eV from measured ones on average, or 122% of their mean depth, and mostly too deep. We count that as a miss. It gave no value for 4 more, which may be the harder ones. The tests of the method as it's run here weren't blind: the calculation, and our rules for which values count, were refined after results on those cases had been seen, though nothing was fitted to them. Localised holes have come out over 1 eV too deep, which for Li in MgO is over 150% of the measured depth."}, "values": {"host_band_gap_eV": 8.08, "stable_charges": [1, -1], "transition_levels": [{"charges": "+1/-1", "above_valence_band_eV": 2.08, "below_conduction_band_eV": 6.0}], "further_charges_may_be_stable": true}}}, "formation_energy_from_the_elements_in_mid_gap": {"about": "The guest comes from its element at 0 K, and any atom that it replaces returns to its own, so no compound limits their chemical potentials. The Fermi level is in the middle of HSE06's gap, and each method has its own lowest charge there. The elements have r²SCAN's structures and magnetic orders in each method, but for weak moments and moves worth under 0.05 eV, and any change that r²SCAN found in a larger supercell is added in each. Unless it's noted otherwise, the r²SCAN and rev-vdW-DF2 values are VASP's, shifted by our DFT code's difference from it on single points in r²SCAN. The HSE06 value comes from the same code and supercells as its levels, with no dispersion forces. The rev-vdW-DF2 value comes from single points in VASP on r²SCAN's structures and spins, at each charge within 0.5 eV of the lowest in r²SCAN. HSE06's and rev-vdW-DF2's formation energies haven't been checked against measurements.", "r²SCAN": {"program": "VASP, shifted towards our DFT code", "charge": -1, "energy_eV": 2.27}, "HSE06": {"program": "our DFT code", "charge": -1, "energy_eV": 2.3, "by_charge_with_fermi_level_at_valence_band_top_eV": {"+1": 3.66, "−1": 5.44}}, "rev-vdW-DF2": {"program": "VASP, shifted towards our DFT code", "charge": -1, "energy_eV": 2.08}, "agreement": {"on_the_sign": "they agree", "spread_eV": 0.22, "spread_as_percent_of_the_mean_size": 10}}, "explaining_quantities": {"about": "These are for the first supercell, and the charges that came out stable, except those whose energy is only an estimate. Each functional relaxes from the last one's structure, and stops once it's predicted to gain under 8 meV more (16 in r²SCAN, after its first step), so distances may be a few hundredths of an Å off its own minimum, or still the last one's. One k-point can split bonds that should be equal, by as much as 6% for a soft centre in a narrow gap, and so a splitting of that size doesn't show a real distortion. A guest's move off its site may be false too. Orbitals are Kohn–Sham ones at the supercell's one k-point, which misses the band edges, and count from that functional's own valence-band top with no correction for the cell's charge, so they aren't transition levels. The nearest atoms needn't all be bonded.", "host_band_edges_on_r²SCAN's_structure_with_the_mean_potentials_aligned": {"r²SCAN": {"valence_band_top_eV": 0.0, "conduction_band_bottom_eV": 5.12}, "HSE06": {"valence_band_top_eV": -0.83, "conduction_band_bottom_eV": 5.42}}, "host_static_permittivity_in_r²SCAN_principal_values": [11.2, 11.2, 11.2], "r²SCAN": {"moments_and_shares": "within VASP's atomic spheres", "nearest_atoms_of_the_replaced_atom_Å": {"O": [1.92, 1.92, 1.92, 1.92, 1.92, 1.92]}, "by_charge": {"+1": {"nearest_atoms_Å": {"O": [2.21, 2.22, 2.22, 2.22, 2.39]}, "guest_off_its_site_Å": 0.08, "largest_move_of_a_host_atom_Å": 0.91, "the_cell's_moment_μB": 0, "highest_filled_orbital": {"eV": 0.07, "percent_on_the_guest": 1}, "lowest_empty_orbital": {"eV": 3.22, "percent_on_the_guest": 2}}, "0": {"nearest_atoms_Å": {"O": [2.21, 2.21, 2.21, 2.21, 2.22, 2.31]}, "guest_off_its_site_Å": 0.06, "largest_move_of_a_host_atom_Å": 0.49, "percent_of_the_trapped_carrier_on_the_guest": 1}, "-1": {"nearest_atoms_Å": {"O": [2.22, 2.22, 2.22, 2.22, 2.22, 2.22]}, "guest_off_its_site_Å": 0.0, "largest_move_of_a_host_atom_Å": 0.32, "the_cell's_moment_μB": 0, "highest_filled_orbital": {"eV": 0.11, "percent_on_the_guest": 1}, "lowest_empty_orbital": {"eV": 5.41, "percent_on_the_guest": 0}}}}, "HSE06": {"moments_and_shares": "Hirshfeld's and Voronoi's, in our DFT code", "nearest_atoms_of_the_replaced_atom_Å": {"O": [1.93, 1.93, 1.92, 1.93, 1.93, 1.93]}, "by_charge": {"+1": {"nearest_atoms_Å": {"O": [2.2, 2.21, 2.22, 2.22, 2.4]}, "guest_off_its_site_Å": 0.09, "largest_move_of_a_host_atom_Å": 0.93, "the_cell's_moment_μB": 0, "highest_filled_orbital": {"eV": 0.06, "percent_on_the_guest": 1}, "lowest_empty_orbital": {"eV": 5.27, "percent_on_the_guest": 3}}, "-1": {"nearest_atoms_Å": {"O": [2.21, 2.21, 2.21, 2.21, 2.21, 2.21]}, "guest_off_its_site_Å": 0.0, "largest_move_of_a_host_atom_Å": 0.3, "the_cell's_moment_μB": 0, "highest_filled_orbital": {"eV": 0.08, "percent_on_the_guest": 1}, "lowest_empty_orbital": {"eV": 6.59, "percent_on_the_guest": 0}}}}, "DD-RSH-CAM": {"moments_and_shares": "Hirshfeld's and Voronoi's, in our DFT code", "nearest_atoms_of_the_replaced_atom_Å": {"O": [1.92, 1.92, 1.92, 1.92, 1.92, 1.92]}, "by_charge": {"+1": {"nearest_atoms_Å": {"O": [2.18, 2.2, 2.21, 2.22, 2.22, 2.41]}, "guest_off_its_site_Å": 0.09, "largest_move_of_a_host_atom_Å": 0.95, "the_cell's_moment_μB": 0, "highest_filled_orbital": {"eV": 0.03, "percent_on_the_guest": 1}, "lowest_empty_orbital": {"eV": 7.55, "percent_on_the_guest": 4}}, "-1": {"nearest_atoms_Å": {"O": [2.21, 2.21, 2.21, 2.21, 2.21, 2.21]}, "guest_off_its_site_Å": 0.0, "largest_move_of_a_host_atom_Å": 0.31, "the_cell's_moment_μB": 0, "highest_filled_orbital": {"eV": 0.08, "percent_on_the_guest": 1}, "lowest_empty_orbital": {"eV": 8.39, "percent_on_the_guest": 0}}}}}, "structure": {"host": {"relaxed_in": "r²SCAN", "relaxed_by": "our DFT code", "cell": {"a": 12.01}, "sites": [["Y", "24c", 0.125, 0, 0.25], ["Al", "16a", 0, 0, 0], ["Al", "24d", 0.375, 0, 0.25], ["O", "96h", 0.0307, 0.0504, 0.649]], "starting_structure": "a measured one from the Crystallography Open Database"}, "defect_in_r²SCAN": {"supercell_vectors_Å": [[6.005, 6.005, -6.005], [6.005, 6.005, 6.005], [6.005, -6.005, -6.005]], "the_16_nearest_atoms_from_the_guest_by_charge_Å": {"+1": [["O", -0.41, 0.84, 1.98], ["O", 2.04, -0.24, 0.82], ["O", -0.82, -2.04, 0.26], ["O", -1.99, 0.39, -0.9], ["O", 0.75, 2.04, -0.47], ["O", 1.06, -1.13, -1.82], ["O", 2.13, -2.09, -1.37], ["Y", 1.48, 0.14, 3.02], ["Al", 3.1, -1.33, 0.04], ["Al", -0.03, -3.06, 1.43], ["Y", 0.02, 3.07, 1.42], ["Y", -3.06, -1.47, -0.1], ["Al", -1.54, 0.1, 3.06], ["Y", 3.04, 1.6, -0.03], ["Al", -3.09, 1.54, -0.16], ["Y", -1.62, 0.08, -3.11]], "0": [["O", 0.32, -0.83, -2.02], ["O", 2.02, -0.39, 0.8], ["O", -0.79, -2.02, 0.4], ["O", -0.41, 0.76, 2.03], ["O", -2.05, 0.34, -0.77], ["O", 0.9, 2.12, -0.26], ["Y", 1.46, -0.01, 3.05], ["Y", -1.55, -0.08, -3.02], ["Y", -0.08, -3.06, -1.47], ["Y", -3.04, -1.53, 0.04], ["Al", 1.47, -0.06, -3.07], ["Y", -0.12, 3.02, 1.6], ["Y", 3.12, 1.43, 0.08], ["Al", 3.07, -1.56, 0.06], ["Al", -3.12, 1.48, 0.0], ["Al", 0.02, 3.13, -1.46]], "-1": [["O", 2.04, -0.38, 0.8], ["O", 0.79, 2.04, -0.38], ["O", 0.37, -0.79, -2.04], ["O", -0.38, 0.79, 2.04], ["O", -2.04, 0.38, -0.79], ["O", -0.8, -2.04, 0.38], ["Y", 0.03, 3.03, 1.5], ["Y", 3.03, 1.5, 0.03], ["Y", -0.03, -3.03, -1.5], ["Y", 1.5, 0.03, 3.04], ["Y", -3.04, -1.5, -0.03], ["Y", -1.51, -0.03, -3.04], ["Al", 3.1, -1.52, 0.03], ["Al", 0.02, 3.1, -1.52], ["Al", -0.03, -3.1, 1.52], ["Al", 1.52, -0.03, -3.1]]}}}, "notes": {"on all the methods": ["Charges from +1 to −1 were calculated, in a supercell of 80 atoms whose images lie 10.4 Å apart. There, at one mean-value k-point, away from Γ, VASP relaxed 70 defect structures with PBEsol, and then, with r²SCAN, the best at each charge that the defect held. A relaxation stops, often at its first step in the second functional, once it is predicted to gain under 4 meV more in the first or 8 meV in the second (16 after its first step), and that gain is counted. One that runs out of steps may have up to 50 meV left. The size correction (after Kumagai and Oba) uses a static permittivity of 11.2. Of the structures in PBEsol, 16 began from random distortions on the reported site, at charges of +1 and −1. Where PBEsol left other forms near the best there, the lowest few were relaxed in r²SCAN too. Last, at +1, eleven in PBEsol began with two of the host's O atoms joined, which led to a lower state at a charge of +1. That stage, with its finds carried to nearby charges, lowered the first supercell's own state by 0.69 eV at +1. Each of two sites of Al had its own search through the charges. The numbers here are for the site Al1, on which the defect costs least in r²SCAN, to within 0.05 eV, at a charge of 0.", "The levels on the other site are only for information, and are from r²SCAN's energies in the first supercell, counted from HSE06's valence-band top. On Al2 it costs 1.04 eV more in mid-gap, and has (+2/0) unsettled at 0.53 eV; (0/−1) at 1.73 eV.", "The search didn't go past a charge of +1, at which two O are bonded to each other. Such a state can often take a further hole, so a higher charge may be stable.", "This Ca has no valence electron left to give once the defect's charge is −1, so at +1 the further holes are on the host's atoms.", "Only the nearest neighbours are listed, so longer bonds may be left out.", "An element's sites are numbered in the order in which the structure lists them.", "Every value leaves out spin–orbit coupling, which in r²SCAN hardly changes the host's gap.", "The host was relaxed with its symmetry kept. On a coarser k-mesh that both codes took, VASP's gap with the supercell's PAW files differs from our DFT code's in HSE06 by +0.012 eV (+0.2%).", "DD-RSH-CAM's share of exact exchange comes from the electronic permittivity in r²SCAN, and wasn't made self-consistent. Fitted to the screening in the random-phase approximation on r²SCAN's bands, its inverse range is 1.45 Å⁻¹.", "The search can still miss a lower structure. In 91 settled defects of a random sample, twelve further random starting structures at each charge that they held lowered the least energy at some Fermi level by over 0.1 eV in 11, in r²SCAN's first supercell. The median of those falls was 0.4 eV (17% of the gap), and the largest 1.9 eV. Counting unstable charges too, 27 of 424 states fell by over 0.1 eV. This record's values include no such further random structures.", "To scale any error here, 0.1 eV is 1.6% of this crystal's gap in HSE06. The tests and other runs of ours that the methods' notes cite mostly used earlier builds of the programs."], "on r²SCAN": ["Aligned by the mean electrostatic potential, HSE06's valence-band top lies 0.83 eV below r²SCAN's, and its conduction-band bottom 0.31 eV above r²SCAN's, whose gap is 5.12 eV with the supercell's settings. Unless it is said below, a deep level stays put while those edges move, so its depth changes by that edge's shift.", "With r²SCAN, VASP also relaxed the states that are stable or nearly so in a larger supercell, of 160 atoms whose images lie 12.0 Å apart, and corrected them likewise. That changed their energies by +0.02 eV at +1, +0.05 eV at 0 with the hole trapped and −0.09 eV at −1. The results include those changes, while the structures are the first cell's. Any other charge takes the change of the nearest one that was repeated without a trapped carrier. Counting from the valence-band top, the first cell alone gave (+1/0) unsettled at 0.34 eV; (0/−1) at 1.35 eV. A still larger cell might move (0/−1) by up to as much again, either way.", "The level (+1/0) isn't settled, since if the localised hole comes out too deep, it comes out too near the valence band. The crossing (+1/−1) doesn't depend on that, and lies 0.79 eV above the valence-band top. At the level (0/−1) the hole is localised on a pair of O that were 2.67 Å apart. Its energy is taken from the orbital that it empties, in the distorted cell with that orbital filled, since r²SCAN would spread it out, and moves with the valence-band top from r²SCAN to HSE06.", "At a charge of −1, it has 6 O at 2.22 Å, where Al had 6 O at 1.92 Å. At a charge of 0 the defect has the localised hole. It is shared by two O, which close from 2.67 to 2.37 Å and hold 48% and 34% of its orbital.", "At a charge of 0 the defect can capture an electron from the conduction-band bottom, which frees 5.04 eV. The atoms then move, by 2.5 amu^½ Å in mass-weighted distance, and give 1.37 eV to phonons, so the emission peaks at 3.67 eV. That relaxation includes its change of −0.01 eV from the first supercell to the larger one in r²SCAN, since that cell changed the two charges' energies unequally. Of the first supercell's 1.38 eV, 0.39 eV is the correction for the cell's size, mostly for the ions' polarisation beyond it. The motion and its forces are only those within the cell. By the forces that set off that motion, the phonons' mean energy is 64 meV, and so the Huang–Rhys factor is 21. That makes the band 0.70 eV wide at half its height in the cold, and 0.76 eV at 300 K. The two states' parabolas cross 2.5 eV up, which is the classical barrier to capture without light. Any error in HSE06's gap passes into these energies. Stiff modes rule the phonons' mean energy, so the Huang–Rhys factor is a lower bound. The electron is taken from its band's edge, though by this method it first traps itself in this crystal, by perhaps 0.25 eV, which would lower the zero-phonon line by as much. In our tests of an earlier version of this method in GaN, emission peaks were 0.15 to 0.9 eV too low, or 4 to 26% of its gap.", "By this method a hole also traps itself in the perfect crystal, by 0.66 eV, so no more than the rest of its depth binds it to the defect.", "These numbers aren't settled, and are only for information. Counted from the valence-band top, the runs put the level (+1/0) at 0.36 eV.", "O₂ is taken as no richer than at 1000 K and 1 bar, and all else is at 0 K. With the Fermi level less than 2.39 eV below the conduction-band bottom its energy is below zero, so it would form until it had pushed the Fermi level back.", "The supercell's shape and volume were held, and the strain around this Ca reaches its images, so the formation energies may be too high or too low.", "The charge 0 may not be stable, since its hole moves with a band edge that may lie far beyond HSE06's. HSE06 often makes so wide a gap too narrow, by a few tenths of an eV or, in the widest, by over 2 eV, so levels may lie further from one edge or both than is given, and one just inside the true gap may be missed. The edges' error also passes into the formation energies of charged states, and of those with a shallow or localised carrier.", "The chemical potentials rest on energies at 0 K in r²SCAN, by our DFT code, of the elements, the host and any competing phases, each relaxed within its symmetry and searched for lower magnetic states in small cells. Those phases were picked from lists of known and predicted crystals by earlier calculations and learned potentials' estimates, so one may have been missed. Unmeasured cells that seem to be only the host with a little of the guest weren't counted.", "Between the charges +1 and −1 this Ca's Bader charge changes by only 0.02 e, so the carriers that make that difference probably lie mostly on the host's atoms."], "on HSE06": ["Our DFT code then relaxed the perfect cell and four of the defect's structures in HSE06, on the same lattice. The perfect cell's atoms moved by up to 0.01 Å, which gained 0.02 eV, and the defect's structures were given the same moves beforehand. The valence-band top and the gap of 6.28 eV are HSE06's by our DFT code for the crystal's own cell, whose atoms were relaxed likewise, but on a k-mesh and with its symmetry kept. That widened the gap by 0.03 eV.", "At each structure's end our DFT code searched for a lower electronic state, with the net spin free. The atoms were held in that search, so it can miss a state that is lower only once they have moved. For the states that count it found none more than 0.03 eV lower.", "With r²SCAN, VASP also relaxed the states that are stable or nearly so in a larger supercell, of 160 atoms whose images lie 12.0 Å apart, and corrected them likewise. That changed their energies by +0.02 eV at +1, +0.05 eV at 0 and −0.09 eV at −1. HSE06 wasn't run in that cell, and its energies at those charges are given the same changes. A still larger cell might move a level by up to as much again, either way. Any other charge takes the change of the nearest one that was repeated without a trapped carrier. Where its own hole is spread and not trapped, that state takes the change of the one without it.", "As the Fermi level rises through the gap, the defect's charge goes from +1 to −1. (+1/−1) lies 0.89 eV above the valence-band top and 5.40 eV below the conduction-band bottom. It takes more than one electron at once (negative U), and there the charge 0 lies 0.26 eV higher.", "Counting from the valence-band top, the study from r²SCAN's energies, in HSE06's gap of 6.25 eV on r²SCAN's structure, has (+1/0) unsettled at 0.36 eV; (0/−1) at 1.21 eV. That study's energy at a charge of 0 isn't plain r²SCAN's, whose self-interaction tends to spread a carrier. The trapped hole's energy is taken from its orbital, as calculated in the same structure without that carrier.", "At a charge of −1, it has 6 O at 2.21 Å, where Al had 6 O at 1.93 Å.", "The defect's own relaxation in HSE06 gained 0.06 eV at +1, 0.01 eV at 0 and 0.03 eV at −1. With self-interaction taken out, the study in r²SCAN traps a hole 1.21 eV from the valence-band top, at a charge of 0. Methods can differ by half an eV or more on such a carrier, even on one structure.", "The following capture's numbers are only for information, and aren't settled, since one of its two states isn't counted as stable. At a charge of 0 the defect can capture an electron from the conduction-band bottom, which frees 5.66 eV. The atoms then move, by 2.6 amu^½ Å in mass-weighted distance, and give 1.47 eV to phonons, so the emission peaks at 4.19 eV. Of that relaxation, 0.35 eV is the correction for the cell's size, mostly for the ions' polarisation beyond it. The motion and its forces are only those within the cell. By the forces that set off that motion, the phonons' mean energy is 64 meV, and so the Huang–Rhys factor is 23. That makes the band 0.72 eV wide at half its height in the cold, and 0.79 eV at 300 K. The two states' parabolas cross 3.0 eV up, which is the classical barrier to capture without light. Any error in HSE06's gap passes into these energies. This capture is at the level (0/−1), 0.63 eV above the valence-band top and 5.66 eV below the conduction-band bottom. That isn't among the levels above, since the state at a charge of 0 misses being stable by 0.26 eV where it comes nearest. In that state, with one unpaired electron and 85% of the atoms' spin on two O, it has 6 O at 2.20 to 2.33 Å, where Al had 6 O at 1.93 Å.", "HSE06 often makes so wide a gap too narrow, by a few tenths of an eV or, in the widest, by over 2 eV, so levels may lie further from one edge or both than is given, and one just inside the true gap may be missed."], "on DD-RSH-CAM": ["Our DFT code then relaxed the perfect cell and four of the defect's structures in DD-RSH-CAM, on the same lattice. The perfect cell's atoms moved by up to 0.02 Å, which gained 0.08 eV, and the defect's structures were given the same moves beforehand. The valence-band top and the gap of 8.08 eV are DD-RSH-CAM's by our DFT code for the crystal's own cell, whose atoms were relaxed likewise, but on a k-mesh and with its symmetry kept. That widened the gap by 0.01 eV. DD-RSH-CAM's share of exact exchange falls from 100% at short range to 29% at long range, which is the inverse of the crystal's electronic permittivity, and is half way between at 0.3 Å.", "At each structure's end our DFT code searched for a lower electronic state, with the net spin free. The atoms were held in that search, so it can miss a state that is lower only once they have moved. For the states that count it found none more than 0.03 eV lower.", "With r²SCAN, VASP also relaxed the states that are stable or nearly so in a larger supercell, of 160 atoms whose images lie 12.0 Å apart, and corrected them likewise. That changed their energies by +0.02 eV at +1, +0.05 eV at 0 and −0.09 eV at −1. DD-RSH-CAM wasn't run in that cell, and its energies at those charges are given the same changes. A still larger cell might move a level by up to as much again, either way. Any other charge takes the change of the nearest one that was repeated without a trapped carrier. Where its own hole is spread and not trapped, that state takes the change of the one without it.", "As the Fermi level rises through the gap, the defect's charge goes from +1 to −1. (+1/−1) lies 2.08 eV above the valence-band top and 6.00 eV below the conduction-band bottom. It takes more than one electron at once (negative U), and there the charge 0 lies 0.26 eV higher.", "Counting from the valence-band top, the study from r²SCAN's energies, in HSE06's gap of 6.3 eV, has (+1/0) unsettled at 0.36 eV; (0/−1) at 1.21 eV. That puts (0/−1) 5.04 eV below HSE06's conduction-band bottom. That study's energy at a charge of 0 isn't plain r²SCAN's, whose self-interaction tends to spread a carrier. The trapped hole's energy is taken from its orbital, as calculated in the same structure without that carrier.", "At a charge of −1, it has 6 O at 2.21 Å, where Al had 6 O at 1.92 Å. At a charge of +1, it has 6 O at 2.18 to 2.41 Å, where Al had 6 O at 1.92 Å, and one O atom has moved 0.9 Å off its site, and two O have formed a bond of 1.44 Å.", "The defect's own relaxation in DD-RSH-CAM gained 0.16 eV at +1, 0.07 eV at 0 and 0.03 eV at −1. With self-interaction taken out, the study in r²SCAN traps a hole 1.21 eV from the valence-band top, at a charge of 0. Methods can differ by half an eV or more on such a carrier, even on one structure.", "The following capture's numbers are only for information, and aren't settled, since one of its two states isn't counted as stable. At a charge of 0 the defect can capture an electron from the conduction-band bottom, which frees 6.25 eV. The atoms then move, by 2.8 amu^½ Å in mass-weighted distance, and give 1.71 eV to phonons, so the emission peaks at 4.54 eV. Of that relaxation, 0.32 eV is the correction for the cell's size, mostly for the ions' polarisation beyond it. The motion and its forces are only those within the cell. By the forces that set off that motion, the phonons' mean energy is 63 meV, and so the Huang–Rhys factor is 27. That makes the band 0.77 eV wide at half its height in the cold, and 0.84 eV at 300 K. The two states' parabolas cross 3.0 eV up, which is the classical barrier to capture without light. Any error in DD-RSH-CAM's gap passes into these energies. This capture is at the level (0/−1), 1.83 eV above the valence-band top and 6.25 eV below the conduction-band bottom. That isn't among the levels above, since the state at a charge of 0 misses being stable by 0.26 eV where it comes nearest. In that state, with one unpaired electron and 67% of the atoms' spin on one O, it has 6 O at 2.20 to 2.32 Å, where Al had 6 O at 1.92 Å.", "In our tests on oxides of Zn, Cd or main-group metals, DD-RSH-CAM's gap was usually wider than the measured one, in nine of them by 0.7 eV on average. So this gap may be too wide, and levels may lie nearer one edge or both than is given."]}, "run_times": ["HSE06 single point, with a search for lower states, in our DFT code, 2 runs (80 atoms): 120 to 205 s each on 8 vCPUs (AMD EPYC, Intel Xeon).", "HSE06 relaxation, with a search for lower states, in our DFT code, 5 runs (80 atoms): 130 to 1,307 s each on 8 vCPUs (AMD EPYC, Intel Xeon).", "HSE06 band edges of the host in our DFT code (80 atoms): 66 s on 16 vCPUs (AMD EPYC).", "HSE06 relaxation of the host's own cell in our DFT code (80 atoms): 94 s on 8 vCPUs (AMD EPYC).", "HSE06 band edges of the host in our DFT code (80 atoms): 434 s on 8 vCPUs (Intel Xeon).", "DD-RSH-CAM single point, with a search for lower states, in our DFT code, 2 runs (80 atoms): 206 to 325 s each on 8 vCPUs (AMD EPYC, Intel Xeon).", "DD-RSH-CAM relaxation, with a search for lower states, in our DFT code, 5 runs (80 atoms): 237 to 2,082 s each on 8 vCPUs (AMD EPYC, Intel Xeon).", "DD-RSH-CAM band edges of the host in our DFT code (80 atoms): 80 s on 16 vCPUs (AMD EPYC).", "DD-RSH-CAM relaxation of the host's own cell in our DFT code (80 atoms): 570 s on 8 vCPUs (Intel Xeon).", "DD-RSH-CAM band edges of the host in our DFT code (80 atoms): 540 s on 8 vCPUs (Intel Xeon).", "HSE06 single point of a reference in our DFT code, 2 runs (1 atoms): 11 to 13 s each on 8 vCPUs (AMD EPYC).", "r²SCAN single point, with a search for lower states, in our DFT code, 4 runs (80 atoms): 49 to 101 s each on 8 vCPUs (AMD EPYC, Intel Xeon).", "r²SCAN single point of a reference in our DFT code, 2 runs (1 atoms): 3 s each on 8 vCPUs (AMD EPYC)."]}